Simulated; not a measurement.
{"title": "The residual resistivity of Cu (fcc) with Ag on sites of Cu, 12.0 for each 100 of all its sites", "composition, at.%": {"Cu": 88.0, "Ag": 12.0}, "the perfect crystal": "Cu (fcc), Fm-3m (225)", "series": ["The residual resistivity of Cu (fcc) with Ag on sites of Cu", "The residual resistivity of Cu (fcc) with defects, about 12 for each 100 of all the crystal's sites", "The residual resistivity of metals with Ag on sites of the host, about 12 for each 100 of all the crystal's sites"], "method": "The Kubo–Greenwood formula, summed by our own script on the levels and velocities of plane-wave PAW DFT in VASP 6.6.1, in r²SCAN, PBEsol and LDA, all on structures that PBEsol relaxed at 400 eV on 2×2×2 k-points. Each method has one self-consistent run on each cell, on 8 other inequivalent k-points, at 400 eV, with a Gaussian smearing of 0.1 eV and the PBE PAW datasets Cu and Ag. The runs have no spin, and no moments were tried. A periodic cell conducts perfectly by itself, so each one's conductivity, as a mean over directions, was summed with an added scattering rate η of 0.1 to 0.5 eV (a Lorentzian's half width), and fitted to 1/(ρ + aη) + cη. The result is the cells' mean ρ, and the extrapolation is our own. The atoms are at rest, so it leaves out phonons, as well as grain boundaries, surfaces, spin–orbit coupling and localisation beyond the cell.", "structures found by": "Three supercells of different shapes each had 208 Cu sites. In each, 25 random Cu atoms were replaced by Ag. Each cell was shaken and relaxed on the learned potential PET-MAD, and PBEsol then relaxed its atoms and its cell. The disorder is frozen in, and wasn't annealed. We didn't calculate whether the crystal would hold so much, or would hold it in this form, so a real film may instead have other defects, clusters or a second phase.", "our tests": "We compared about 680 of our results with about 3 defects for each 100 sites, in PBEsol, with the dilute limit by another method and program, which they needn't match exactly. In hosts with ample carriers, about 530 defects with no spin gave a median of 0.99 times that limit, with four fifths between 0.78 and 1.22 times, and all between 0.3 and 2.5. Another 70 weak scatterers, whose limit is under 5 µΩ·cm, gave 0.8 to 2.3 times, and 34 that were run with spin 0.2 to 1.9. In semimetals and other hosts with few carriers, 46 gave 0.1 to 3.3 times. That leaves out the cases that we call unresolved and ten whose guests lay in another place, and no larger amount was compared. The functionals share these errors, so their spread is no bound on them.", "lab check": "This method narrowly passed its lab check on crystals. r²SCAN (or PBEsol, for three with moments) was off by a factor of 1.32 on average, where our limit for passing is 1.35, against the measured residual resistivities of 21 crystals with 2 to 26% of vacancies or solutes. It gave 0.6 to 1.3 times the measured value, but 3.5 times for one nitride whose perfect crystal is unstable. It put in the right order all ten pairs that differ only in amount, and whose measured values differ by over 20%. None had interstitials or exchanged atoms, and none was of NiAl, TiN, Ru, Mo, Rh or Ir.", "results": {"r²SCAN": {"the residual resistivity, in µΩ·cm": 0.9, "the same from each cell alone, µΩ·cm": [0.84, 0.97, 0.91], "the same from η of 0.2 to 0.6 eV, µΩ·cm": 0.98, "the same for the perfect crystal, which should give zero, µΩ·cm": 0.0, "states at the Fermi level, per eV and atom": 0.28, "the perfect crystal's states there": 0.29}, "PBEsol": {"the residual resistivity, in µΩ·cm": 0.93, "the same from each cell alone, µΩ·cm": [0.89, 0.99, 0.93], "the same from η of 0.2 to 0.6 eV, µΩ·cm": 1.0, "the same for the perfect crystal, which should give zero, µΩ·cm": 0.0, "states at the Fermi level, per eV and atom": 0.3, "the perfect crystal's states there": 0.31}, "LDA": {"the residual resistivity, in µΩ·cm": 0.95, "the same from each cell alone, µΩ·cm": [0.92, 0.98, 0.94], "the same from η of 0.2 to 0.6 eV, µΩ·cm": 1.0, "the same for the perfect crystal, which should give zero, µΩ·cm": 0.0, "states at the Fermi level, per eV and atom": 0.3, "the perfect crystal's states there": 0.31}}, "the methods' range, as % of their mean": 5, "the resistivity over the number of defects for each 100 of all the sites, µΩ·cm": {"r²SCAN": 0.075, "PBEsol": 0.077, "LDA": 0.079}, "each element's rough share of the states at the Fermi level within the atoms' spheres, in r²SCAN, %": {"Cu": 90, "Ag": 10}, "the relaxed cells, in PBEsol": {"density, g/cm³": 9.54, "the perfect crystal's density, g/cm³": 9.37, "swelling over the perfect crystal with as many sites, % by volume (unsure by 0.5 points or more)": 6.5, "the largest principal strain of any cell against the perfect crystal, at equal volumes, % (unsure by up to 2 points)": 1.8, "rms move of the atoms from their sites, Å": 0.08, "shortest and typical distance from an atom of the first element to the nearest of the second, Å": {"Ag–Ag": [2.62, 2.69], "Ag–Cu": [2.53, 2.56], "Cu–Cu": [2.42, 2.48]}}, "the first cell": {"vectors, Å": [[3.614, -9.1, 9.097], [3.621, -7.281, -10.92], [12.684, 5.47, -0.003]], "atoms, Å": [["Cu", 16.27, -3.66, -9.11], ["Cu", 16.22, -5.53, -7.29], ["Cu", 16.24, -7.31, -5.47], ["Cu", 14.41, -10.79, -3.63], ["Cu", 16.27, -9.0, -3.64], ["Cu", 18.13, -7.26, -3.62], ["Cu", 16.28, -10.85, -1.91], ["Cu", 10.84, -5.52, -9.08], ["Cu", 12.73, -3.69, -9.05], ["Cu", 14.47, -1.82, -9.05], ["Cu", 9.06, -9.13, -7.29], ["Cu", 10.87, -7.29, -7.28], ["Cu", 12.72, -5.51, -7.25], ["Cu", 14.49, -3.67, -7.28], ["Cu", 9.08, -10.91, -5.48], ["Cu", 10.86, -9.09, -5.5], ["Cu", 12.65, -7.31, -5.48], ["Cu", 14.47, -5.51, -5.45], ["Cu", 16.17, -3.68, -5.43], ["Cu", 9.1, -12.71, -3.64], ["Cu", 10.86, -10.87, -3.68], ["Cu", 12.62, -9.07, -3.67], ["Cu", 14.44, -7.31, -3.69], ["Cu", 16.26, -5.5, -3.64], ["Cu", 9.0, -14.55, -1.86], ["Cu", 10.89, -12.69, -1.87], ["Cu", 12.59, -10.82, -1.86], ["Cu", 14.47, -9.0, -1.86], ["Cu", 16.29, -7.26, -1.8], ["Cu", 16.32, -9.02, 0.02], ["Cu", 18.14, -7.2, 0.04], ["Cu", 5.38, -7.28, -9.12], ["Cu", 8.98, -3.61, -9.1], ["Cu", 7.33, -7.33, -7.26], ["Cu", 9.08, -5.52, -7.23], ["Cu", 12.77, -1.8, -7.25], ["Cu", 14.49, 0.01, -7.34], ["Cu", 7.36, -9.13, -5.42], ["Cu", 9.09, -7.31, -5.47], ["Cu", 10.89, -5.53, -5.44], ["Cu", 12.76, -3.67, -5.45], ["Cu", 14.49, -1.81, -5.46], ["Cu", 7.32, -10.95, -3.65], ["Cu", 9.13, -9.09, -3.67], ["Cu", 10.87, -7.29, -3.65], ["Cu", 12.65, -5.5, -3.69], ["Cu", 14.45, -3.64, -3.65], ["Cu", 7.26, -12.65, -1.85], ["Cu", 9.14, -10.89, -1.86], ["Cu", 10.84, -9.06, -1.81], ["Cu", 12.62, -7.33, -1.82], ["Cu", 16.31, -3.66, -1.84], ["Cu", 7.26, -14.59, 0.06], ["Cu", 10.9, -10.85, 0.01], ["Cu", 12.62, -9.03, 0.03], ["Cu", 14.47, -7.31, 0.03], ["Cu", 16.31, -5.42, 0.03], ["Cu", 12.6, -10.91, 1.84], ["Cu", 14.55, -9.04, 1.84], ["Cu", 16.28, -7.23, 1.75], ["Cu", 3.53, -7.29, -7.3], ["Cu", 5.39, -5.47, -7.22], ["Cu", 7.28, -3.61, -7.19], ["Cu", 7.31, -5.46, -5.51], ["Cu", 9.06, -3.65, -5.42], ["Cu", 10.96, -1.82, -5.45], ["Cu", 12.69, -0.02, -5.49], ["Cu", 5.37, -9.14, -3.59], ["Cu", 7.35, -7.28, -3.65], ["Cu", 9.09, -5.51, -3.7], ["Cu", 10.95, -3.67, -3.72], ["Cu", 12.71, -1.83, -3.67], ["Cu", 14.46, -0.02, -3.62], ["Cu", 5.39, -10.96, -1.82], ["Cu", 9.13, -7.23, -1.8], ["Cu", 10.95, -5.52, -1.82], ["Cu", 12.62, -3.64, -1.82], ["Cu", 14.39, -1.86, -1.83], ["Cu", 7.21, -10.89, 0.04], ["Cu", 9.09, -9.09, 0.04], ["Cu", 10.85, -7.26, 0.03], ["Cu", 12.63, -5.48, 0.06], ["Cu", 14.4, -3.64, 0.05], ["Cu", 7.23, -12.72, 1.82], ["Cu", 9.06, -10.86, 1.85], ["Cu", 10.83, -9.07, 1.8], ["Cu", 12.68, -7.24, 1.79], ["Cu", 14.49, -5.45, 1.78], ["Cu", 16.29, -3.65, 1.84], ["Cu", 14.58, -7.23, 3.61], ["Cu", 16.26, -5.42, 3.58], ["Cu", 3.55, -5.48, -5.49], ["Cu", 5.39, -3.61, -5.51], ["Cu", 7.2, -1.83, -5.44], ["Cu", 3.5, -7.33, -3.58], ["Cu", 7.26, -3.65, -3.75], ["Cu", 9.15, -1.86, -3.71], ["Cu", 11.02, 0.02, -3.68], ["Cu", 12.7, 1.85, -3.62], ["Cu", 5.42, -7.28, -1.81], ["Cu", 7.28, -5.55, -1.76], ["Cu", 11.0, -1.81, -1.86], ["Cu", 12.71, 0.01, -1.82], ["Cu", 5.42, -9.12, 0.03], ["Cu", 7.25, -7.26, 0.05], ["Cu", 9.08, -5.49, 0.07], ["Cu", 10.95, -3.68, 0.07], ["Cu", 12.67, -1.82, 0.02], ["Cu", 14.42, 0.01, 0.0], ["Cu", 5.42, -10.86, 1.79], ["Cu", 7.25, -9.08, 1.79], ["Cu", 9.04, -7.27, 1.83], ["Cu", 10.86, -5.45, 1.85], ["Cu", 12.67, -3.63, 1.85], ["Cu", 14.44, -1.79, 1.85], ["Cu", 7.24, -10.87, 3.59], ["Cu", 9.02, -9.1, 3.58], ["Cu", 10.84, -7.25, 3.55], ["Cu", 12.73, -5.47, 3.56], ["Cu", 14.5, -3.6, 3.54], ["Cu", 12.74, -7.2, 5.4], ["Cu", 14.53, -5.49, 5.44], ["Cu", 3.56, -3.6, -3.64], ["Cu", 5.34, -1.79, -3.72], ["Cu", 7.19, 0.03, -3.72], ["Cu", 3.48, -5.47, -1.82], ["Cu", 10.99, 1.84, -1.86], ["Cu", 12.77, 3.64, -1.82], ["Cu", 5.45, -5.49, 0.06], ["Cu", 7.25, -3.7, 0.11], ["Cu", 10.98, 0.06, 0.04], ["Cu", 12.74, 1.81, 0.0], ["Cu", 5.45, -7.29, 1.83], ["Cu", 7.23, -5.47, 1.83], ["Cu", 9.06, -3.67, 1.86], ["Cu", 10.93, -1.79, 1.88], ["Cu", 12.68, 0.01, 1.83], ["Cu", 5.46, -9.1, 3.57], ["Cu", 7.19, -7.28, 3.57], ["Cu", 8.99, -5.42, 3.58], ["Cu", 10.83, -3.58, 3.58], ["Cu", 12.69, -1.75, 3.62], ["Cu", 14.51, 0.0, 3.59], ["Cu", 5.44, -10.91, 5.48], ["Cu", 7.14, -9.14, 5.44], ["Cu", 14.53, -1.67, 5.45], ["Cu", 10.82, -7.36, 7.27], ["Cu", 12.73, -5.52, 7.24], ["Cu", 14.54, -3.6, 7.27], ["Cu", 1.8, -3.64, -1.81], ["Cu", 3.55, -1.81, -1.8], ["Cu", 5.31, -0.03, -1.79], ["Cu", 3.54, -3.66, 0.06], ["Cu", 5.41, -1.79, 0.08], ["Cu", 7.19, 0.05, 0.06], ["Cu", 9.07, 1.75, 0.07], ["Cu", 3.62, -5.43, 1.84], ["Cu", 5.43, -3.64, 1.8], ["Cu", 7.21, -1.83, 1.86], ["Cu", 9.06, 0.04, 1.89], ["Cu", 10.88, 1.77, 1.86], ["Cu", 3.64, -7.22, 3.57], ["Cu", 5.46, -5.45, 3.61], ["Cu", 7.22, -3.63, 3.61], ["Cu", 9.03, -1.81, 3.6], ["Cu", 10.85, -0.02, 3.65], ["Cu", 5.51, -7.23, 5.43], ["Cu", 7.2, -5.38, 5.43], ["Cu", 8.99, -3.57, 5.42], ["Cu", 10.79, -1.79, 5.43], ["Cu", 5.45, -9.09, 7.31], ["Cu", 7.16, -7.27, 7.33], ["Cu", 8.94, -5.39, 7.27], ["Cu", 1.8, -1.84, 0.04], ["Cu", 3.58, -0.05, -0.01], ["Cu", 5.39, 1.78, -0.06], ["Cu", 1.79, -3.71, 1.8], ["Cu", 3.66, -1.83, 1.79], ["Cu", 5.47, -0.05, 1.85], ["Cu", 3.71, -3.68, 3.6], ["Cu", 3.72, -5.48, 5.43], ["Cu", 3.7, -7.19, 7.26], ["Cu", 0.08, -0.01, -0.01], ["Ag", 14.47, -12.77, -1.87], ["Ag", 18.16, -9.08, -1.8], ["Ag", 14.49, -10.82, -0.01], ["Ag", 7.27, -5.51, -9.08], ["Ag", 5.43, -9.15, -7.36], ["Ag", 10.88, -3.67, -7.24], ["Ag", 5.44, -10.97, -5.44], ["Ag", 14.44, -5.48, -1.8], ["Ag", 9.05, -12.68, 0.01], ["Ag", 5.41, -7.36, -5.45], ["Ag", 7.27, -9.09, -1.82], ["Ag", 12.71, -9.07, 3.64], ["Ag", 5.41, -5.46, -3.65], ["Ag", 9.13, -3.72, -1.85], ["Ag", 16.32, -3.58, 5.42], ["Ag", 18.07, -7.25, 3.61], ["Ag", 5.37, -3.65, -1.74], ["Ag", 7.21, -1.77, -1.87], ["Ag", 9.16, 0.07, -1.9], ["Ag", 3.57, -7.3, 0.01], ["Ag", 9.12, -1.8, 0.09], ["Ag", 8.93, -7.31, 5.45], ["Ag", 10.83, -5.43, 5.45], ["Ag", 12.74, -3.56, 5.45], ["Ag", 10.88, 3.65, -0.01]]}, "run_times": ["relaxations with the learned potential PET-MAD, and not DFT, 4 runs (208 atoms): 21 to 42 s each on 4 vCPUs (AMD EPYC, Intel Xeon).", "PBEsol relaxation, in VASP, 4 runs (208 atoms): 903 to 4,573 s each on 32 vCPUs (AMD EPYC, Intel Xeon).", "r²SCAN single point with optical matrix elements, in VASP, 6 runs (208 atoms): 2,275 to 4,814 s each on 32 vCPUs (AMD EPYC, Intel Xeon).", "PBEsol single point with optical matrix elements, in VASP, 6 runs (208 atoms): 2,152 to 4,253 s each on 32 vCPUs (AMD EPYC, Intel Xeon).", "LDA single point with optical matrix elements, in VASP, 6 runs (208 atoms): 2,137 to 3,967 s each on 32 vCPUs (AMD EPYC, Intel Xeon)."]}